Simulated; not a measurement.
{"formula": "Zr6VAs2", "space_group": "P-62m", "property": "a calculation that gave no result", "of": {"calculation": "the spins' linear response", "settings": {"transition": "Néel", "functional": "r2SCAN"}}, "method": {"name": "the spins' linear response, for the crystal as relaxed in r²SCAN", "program": "dft"}, "caution": "The crystal's structure or ground state is in some doubt; see the notes after the results.", "structure": {"cell": {"a": 7.455, "c": 3.739}, "sites": [["Zr", "3f", 0.4144, 0, 0], ["Zr", "3g", 0.7502, 0, 0.5], ["V", "1a", 0, 0, 0], ["As", "2d", "1/3", "2/3", 0.5]], "relaxed_in": "r²SCAN", "starting_structure": "a calculated one from the Open Quantum Materials Database"}, "ground_state": {"method": "r²SCAN", "program": "dft", "energy_above_hull_meV_per_atom": 84, "magnetic_order": "antiferromagnetic", "kind_of_order_is_decided_in_this_method": false}, "notes_on_the_results": {"notes": ["The calculation in r²SCAN gave no ordering temperature. The response couldn't be completed, as happens where a moment dies on the finer mesh or the state is unstable, so there are no values.", "The remaining notes are on the crystal's structure and ground state.", "The magnetic order is undecided, since the lowest states are too close to rank with confidence. DFT often gives a metal weak moments that the real one lacks, so this one's may not be real."]}, "run_times": {"this_calculation": ["r²SCAN single point (18 atoms, 48 k-points, spin-polarised, light settings): 32 s on 4 vCPUs (AMD EPYC).", "r²SCAN single point with exchange couplings, stopped by an error (18 atoms, 245 k-points, spin-polarised): 4.9 min on 16 vCPUs (AMD EPYC).", "Together these used 80 vCPU-minutes."]}}